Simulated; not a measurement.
{"formula": "Na2Al2O(BO3)2", "space_group": "P-31c", "property": "large polarons", "method": {"name": "r²SCAN, by Fröhlich's model and Feynman's solution of it, from the band masses, the Born charges and the vibrations at Γ", "program": "dft", "known_error": "In our tests on six simple semiconductors and halides, the electrons' coupling lay within 20% of the value that follows from measurements in five (listed by Devreese, arXiv:cond-mat/0004497) and was half of it in CuCl (whose measured phonon we took from memory), and holes, edges of d or f bands and compounds of Pb, Bi or Po weren't tested."}, "notes": ["Masses are in electron masses, at the polar phonons' energy from each band edge, and α is the Fröhlich coupling. The model leaves out short-range forces, which can trap a carrier whatever its α.", "Here k is in the reciprocal vectors of the cell that is given.", "The remaining notes are on the crystal's structure and ground state.", "The gap in r²SCAN is typically 20 to 30% too narrow, by our tests."], "caution": "Some of these results are doubtful; see the notes after them.", "values": {"electron_frohlich_coupling": null, "electron_polaron_binding_meV": null, "electron_polaron_mass_m_e": null, "hole_frohlich_coupling": null, "hole_polaron_binding_meV": null, "hole_polaron_mass_m_e": null, "mean_longitudinal_polar_phonon_meV": null}, "structure": {"cell": {"a": 4.821, "c": 15.237}, "sites": [["Na", "2a", 0, 0, 0.25], ["Na", "2b", 0, 0, 0], ["Al", "4f", "1/3", "2/3", 0.1372], ["B", "4f", "1/3", "2/3", 0.6021], ["O", "2c", "1/3", "2/3", 0.25], ["O", "12i", 0.0394, 0.3923, 0.6022]], "relaxed_in": "r²SCAN", "starting_structure": "a measured one from the Crystallography Open Database"}, "ground_state": {"method": "r²SCAN", "program": "dft", "energy_above_hull_meV_per_atom": 12, "magnetic_order": "none"}, "notes_on_the_results": {"notes": ["A vibration at Γ is imaginary, at 67i cm⁻¹, so the crystal would distort. That vibration's kinetic energy is 82% O and 13% Na.", "ε∞ is 2.39. What follows is for the undistorted crystal, and leaves out any vibration that stays imaginary with the long wave's own field. By the others, 1/ε∞ − 1/ε₀, as a mean over directions, is 0.333. The longitudinal polar modes that screen most lie between 15 and 173 meV. One mean stands for them only roughly. Of all this, only ε∞ counts as a value.", "Electrons, at Γ: the conductivity mass is 0.53, and α uses ⟨√m⟩² = 0.53. Summed over the polar modes, α is 5.09, and with a mean phonon of 40 meV the length √(ħ/2mω) is 13.5 Å. The polaron is bound by 217 meV, and its mass is 2.2. None of these numbers for the electrons counts as a value, since the crystal would distort.", "Holes, at a point near k = (0.66, −0.32, 0.02): the conductivity mass is 3.2, and α uses ⟨√m⟩² = 6.2. Summed over the polar modes, α is 16.87, and with a mean phonon of 41 meV the length √(ħ/2mω) is 3.9 Å. The polaron is bound by 1340 meV, and its mass is 5500. By direction and band, the masses run from about 2.0 to 12 or more, so one mass stands for them only roughly. The polaron's binding and mass are unsure, since so strongly coupled a carrier may well trap itself and hop, which a large polaron's model doesn't describe. None of these numbers for the holes counts as a value, since the crystal would distort, and since in some directions their band turns back short of the energy at which its mass is fitted, which can make the conductivity mass several times too light, and since in r²SCAN another valley at Γ, or a flat stretch of the band, lies within 0.05 eV of their edge, and the model leaves that out."]}, "run_times": {"this_property": ["r²SCAN DFPT Γ-point phonons, permittivity and Born charges with their ground state (26 atoms, 48 k-points, further k-points of its own for the field's response): 27 s on 16 vCPUs (AMD EPYC).", "r²SCAN single point with band energies, 2 runs (26 atoms, 48 k-points): 10 s (bands at 56 k-points) and 22 s (bands at 197 k-points) on 16 vCPUs (AMD EPYC).", "r²SCAN single point with band energies, 2 runs (26 atoms, 48 k-points, bands at 3 k-points): 9 to 10 s each on 4 vCPUs (AMD EPYC).", "Together these used 17 vCPU-minutes."]}}